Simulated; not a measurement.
{"formula": "Na3LiZr3Se8", "space_group": "R-3m", "property": "band gap", "method": {"name": "HSE06, without phonons or spin–orbit coupling, but for the values that name the coupling", "program": "dft", "known_error": "In our tests on 150 semiconductors to which it gave 1 to 4 eV, HSE06 missed the measured gap by 0.3 eV on average, and was up to about 1 eV too narrow in ionic ones."}, "notes": ["Coordinates of k are in the reciprocal axes of the conventional cell."], "values": {"band_gap_eV": 1.15, "gap_type": "indirect", "valence_top_at": "zone-boundary point k = (0, 0.5, 1)", "conduction_bottom_at": "Γ", "least_direct_gap_eV": 1.24, "least_direct_gap_at": "zone-boundary point k = (0, 0.5, 1)", "band_gap_with_spin_orbit_eV": 1.14}, "structure": {"cell": {"a": 7.798, "c": 20.748}, "sites": [["Na", "9d", 0.5, 0, 0.5], ["Li", "3a", 0, 0, 0], ["Zr", "9e", 0.5, 0, 0], ["Se", "6c", 0, 0, 0.2576], ["Se", "18h", 0.1612, 0.8388, 0.5944]], "relaxed_in": "r²SCAN", "starting_structure": "a calculated one from the Alexandria database"}, "ground_state": {"method": "r²SCAN", "program": "dft", "energy_above_hull_meV_per_atom": 57, "band_gap_eV": 0.74, "magnetic_order": "none"}, "notes_on_the_results": {"notes": ["The gap with spin–orbit coupling is HSE06's, less the 0.01 eV that the coupling takes from the gap in r²SCAN on this structure.", "In r²SCAN the coupling makes the gap direct."]}, "run_times": {"this_property": ["HSE06 single point with band energies (15 atoms, 50 k-points, bands at 2 k-points): 68 s on 16 vCPUs (Intel Xeon).", "r²SCAN+SOC single point with band energies (15 atoms, 50 k-points, with a search for the band edges over many further k-points): 9 s on 16 vCPUs (AMD EPYC).", "Together these used 21 vCPU-minutes.", "Of these, the runs added for a study of the band edges with spin–orbit coupling (methods run: r²SCAN+SOC) used 2.4 vCPU-minutes.", "A calculation may also rest on runs that weren't added for it."]}}